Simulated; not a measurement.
{"formula": "Ba4HfRu3O12", "space_group": "R-3m", "property": "Mössbauer parameters", "of": {"nucleus": "99Ru"}, "method": {"name": "r²SCAN", "program": "dft", "known_error": "In our tests its isomer shifts missed 11 measured ones by 0.06 mm/s on average, of a range of 1.9."}, "notes": ["The parameters are for atoms at rest. Velocities are for the γ ray of 89.4 keV. The coupling is eQVzz, for the excited level's tabulated quadrupole moment Q of +231 mb (Stone, IAEA, INDC(NDS)-0833, 2021). A site's number counts its element's sites in the structure's order.", "The hyperfine field rests on the calculated magnetic order, leaves out its orbital and dipolar parts, which can be as large, and isn't given as a value. In our tests on two oxides, with parallel spins, it was 0.9 and 2.9 times the measured one.", "The isomer shift is against Ru metal, from the density at the nucleus by a straight line that is fitted to the measured shifts of 11 sites. Four of those are complex ions, which we calculated in salts of our own choice. We haven't compared this nucleus's calculated couplings with measured ones.", "Spin–orbit coupling is left out, which can move the gradients at and beside Hf. In our tests it moved some heavy elements' by next to nothing, and Bi's in Bi₂Se₃ by over half.", "The gradients are those of the magnetic state, whose order, uneven filling of the orbitals or slight distortion can give a site a gradient or an asymmetry that the structure's symmetry forbids.", "The gradient at Ru depends on how its open d shell is filled, which spin–orbit coupling, left out here, can change. In our tests on four salts of Fe with nearly degenerate d orbitals, the splittings were mostly 1.6 to 3 times too large.", "The remaining notes are on the crystal's structure and ground state.", "The magnetic orders were compared without spin–orbit coupling, which is strong on Ru, and can change which is lowest.", "r²SCAN can choose the wrong magnetic order, or give one to a crystal that really has none."], "caution": "The crystal's structure or ground state is in some doubt; see the notes after the results.", "values": {"sites": {"Ru1": {"isomer_shift_mm_per_s": -0.37, "quadrupole_coupling_mm_per_s": 0.82, "Vzz_1e21_V_per_m2": 10.5, "asymmetry": 0.06, "Vzz_axis": "along c", "contact_hyperfine_field_T": null}, "Ru2": {"isomer_shift_mm_per_s": -0.18, "quadrupole_coupling_mm_per_s": -0.43, "Vzz_1e21_V_per_m2": -5.58, "asymmetry": 0.09, "Vzz_axis": "along c", "contact_hyperfine_field_T": null}}, "mean_isomer_shift_mm_per_s": -0.25}, "structure": {"cell": {"a": 5.8, "c": 28.844}, "sites": [["Ba", "6c", 0, 0, 0.1288], ["Ba", "6c", 0, 0, 0.2867], ["Hf", "3a", 0, 0, 0], ["Ru", "3b", 0, 0, 0.5], ["Ru", "6c", 0, 0, 0.4125], ["O", "18h", 0.1553, 0.8447, 0.4555], ["O", "18h", 0.1641, 0.8359, 0.6259]], "relaxed_in": "r²SCAN", "starting_structure": "a guess, made by putting other elements into another crystal's structure, and relaxing or resizing it with learned potentials"}, "ground_state": {"method": "r²SCAN", "program": "dft", "energy_above_hull_meV_per_atom": 0, "magnetic_order": "antiferromagnetic", "kind_of_order_is_decided_in_this_method": false}, "notes_on_the_results": {"notes": ["At Ru1 the calculation gives a contact hyperfine field of zero.", "At Ru2 the calculation gives a contact hyperfine field of size 31.7 T.", "By Löwdin's projections, Ru1's d orbitals hold 6.50 electrons, and dxy + dx²−y² − (dxz + dyz)/2 − dz² is +0.42, with z along the axis of Vzz; Ru2's d orbitals hold 6.20 electrons, and dxy + dx²−y² − (dxz + dyz)/2 − dz² is −0.14, with z along the axis of Vzz. These counts move charge from anions to cations, so they compare only between sites with like neighbours, and to about 0.03 electron. A positive imbalance makes Vzz more positive, but uneven p orbitals, which aren't counted, often outweigh it.", "The remaining notes are on the crystal's structure and ground state.", "The magnetic order is undecided, since the states that were compared may fill their orbitals differently.", "Without a U, the gap in r²SCAN of a compound with moments on an open d shell can be several times too narrow."]}, "run_times": {"this_property": ["r²SCAN single point with electric field gradients (40 atoms, 196 k-points, spin-polarised): 3.3 min on 16 vCPUs (AMD EPYC).", "r²SCAN single point (40 atoms, 196 k-points, spin-polarised): 3.0 min on 16 vCPUs (AMD EPYC).", "Together these used 1.7 vCPU-hours."]}}